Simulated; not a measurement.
{"material": "amorphous SiO₂/largely crystalline HfO₂ with an oxide layer of 75% Ca and 25% Na", "family": "dipole layers between amorphous silica and largely crystalline hafnia", "design": {"dopant": "Ca", "codopant": "Na", "share": 25}, "added_cations_1e14_per_cm2": {"Ca": 5.44, "Na": 1.81}, "method": "Learned potentials made this structure. NEP89 quenched the two films, and PET-MAD relaxed them, and then, with every mass set to 25 u, melted the middle of the stack at 5000 K, held it at 3200 K for 4.5 ps, cooled it to 1400 K in 9 ps and then to 100 K, and relaxed it. r²SCAN at 500 eV (PAW, Γ point, dipole correction) then relaxed it for up to 12 steps, towards 0.12 eV/Å. Atoms tagged 0 stayed where the potentials put them, and those tagged 2 moved as one body. The undoped stacks' and crystalline oxides' values were calculated beforehand in the DFT code, with the same PAW files. A threshold shift is the vacuum step of a blank, which is the same stack with a layer of HfO₂, less this stack's.", "check_against_measurements": "This method missed its check: for six elements, differences between mean shifts were 0.32 V off, where 0.25 was allowed and predicting no change gives 0.44. That supports a large change's direction, and not its size. The other quantities are unchecked. No measured shift was compared for Ca. No measured shift was compared for Na.", "limits": "There is no silicon channel, gate metal or fixed charge, and the layer was put at the interface by hand. The potentials have no explicit long-range electrostatics. PET-MAD's energies favour large dipoles more than r²SCAN's do, so it probably exaggerates differences between layers. The slab's free faces can set its gap. The melt's height is fixed by an assumed volume for each oxide, which the added thickness mostly repeats.", "note": "This is one small glass. Its step scatters from glass to glass by 0.6 to 1.2 V, depending on the layer, so only the mean of many is a prediction. A state's shares are as the DFT code divides it among the atoms, and another division would give other shares.", "zero_of_the_shifts": "The blank only adds HfO₂ to HfO₂, which should shift nothing, yet its vacuum step lies 0.26 ± 0.05 V from that of the stack with no layer, for an unknown cause. So the zero of these shifts is unsure by about that much, and those from the blank were mostly more negative than the measured ones.", "threshold_shift_of_all_cells_V": {"mean": -1.138, "standard_error": 0.086, "cells": 128, "mean_from_the_stack_with_no_layer": -0.874}, "r2SCAN": {"vacuum_step_hafnia_less_silica_eV": -1.985, "slab_gap_eV": 3.096, "highest_filled_state_shares": {"O": 0.94, "Si": 0.03, "Hf": 0.0, "Ca": 0.02, "Na": 0.01}, "lowest_empty_state_shares": {"O": 0.39, "Si": 0.0, "Hf": 0.6, "Ca": 0.0, "Na": 0.0}, "threshold_shift_V": 0.524, "largest_force_left_eV_per_angstrom": 0.114, "dopants": {"Ca": {"effective_coordination_number": 4.82, "oxygen_bond_angstrom": 2.358, "share_of_its_oxygens_on_Si": 0.69, "share_of_its_oxygens_on_Hf": 0.38}, "Na": {"effective_coordination_number": 3.95, "oxygen_bond_angstrom": 2.388, "share_of_its_oxygens_on_Si": 1.0, "share_of_its_oxygens_on_Hf": 0.0}}, "Si_O_Si_bridges": 38, "oxygens_on_one_Si": 20, "O_O_bonds": 0}, "structure_from_the_learned_potentials": {"cell_angstrom": [10.5, 10.5, 29.0], "elements": "O Si O O O O O O O O O O O Si Si Si O O Si Si O O O O Si Si O Si Si O Si O Si O O O O Si O Si Si O O O Si O O O O O Si O O O O O O O Si O Si O Si O O Si Si Si Si O O O Hf O O Hf Hf O O O O O O O O O O O O Hf O O O Hf O Hf O O O O O O Hf O Hf O O Hf Hf Hf O O Hf O O O Hf Hf O O O O Hf O Hf Hf O Hf O Hf O Hf O O Hf Hf O O O Hf O O O Hf O Ca O O O Na Ca Ca O Ca Ca Na Ca O O", "tags": "011001110001000011001101111100011001001110000010100101100001111000110011111211222221112122211112112122211122112122221122112121221122211222111212111111111111111", "positions_angstrom": [[9.02, 7.674, 6.378], [4.189, 0.182, 16.461], [3.178, 7.082, 11.108], [6.569, 7.898, 8.988], [5.704, 0.952, 8.03], [3.323, 1.528, 16.011], [1.987, 7.175, 17.867], [2.37, 1.474, 10.342], [7.184, 9.766, 6.44], [5.627, 4.313, 5.812], [6.888, 3.154, 7.696], [1.016, 5.011, 12.58], [9.786, 10.264, 6.338], [10.114, 6.482, 6.716], [3.222, 9.884, 6.658], [6.782, 3.162, 6.068], [9.742, 10.171, 14.496], [1.782, 0.281, 14.387], [4.653, 4.762, 7.078], [9.652, 3.538, 6.352], [5.666, 6.134, 10.742], [8.983, 5.852, 12.256], [3.261, 10.345, 8.21], [5.847, 2.469, 10.077], [7.506, 6.483, 15.403], [1.967, 7.649, 10.13], [1.799, 9.291, 10.054], [0.722, 9.463, 14.454], [9.175, 4.836, 8.974], [6.327, 1.685, 5.578], [5.993, 0.391, 6.506], [6.978, 10.496, 10.188], [5.249, 8.352, 14.758], [0.166, 2.249, 6.211], [3.303, 5.57, 6.653], [9.925, 3.716, 14.321], [5.41, 5.811, 8.043], [2.508, 6.942, 7.07], [5.848, 1.495, 12.335], [4.12, 5.683, 11.299], [7.599, 9.043, 9.701], [2.224, 7.022, 8.663], [3.272, 8.268, 6.578], [9.987, 6.098, 8.308], [8.67, 9.215, 6.868], [1.891, 0.118, 6.037], [8.188, 8.372, 11.008], [4.352, 3.371, 7.914], [8.252, 2.124, 11.292], [10.084, 5.055, 5.906], [0.534, 0.724, 6.74], [10.038, 4.518, 10.329], [1.067, 7.062, 6.358], [1.309, 5.629, 15.102], [0.828, 8.621, 15.851], [8.748, 9.251, 8.49], [8.274, 3.358, 5.496], [9.363, 3.619, 7.936], [5.638, 2.512, 8.503], [3.588, 4.432, 10.533], [6.825, 1.416, 11.069], [9.062, 6.73, 15.651], [10.387, 5.655, 11.535], [4.597, 10.316, 5.938], [0.81, 0.624, 8.37], [6.348, 6.304, 9.243], [0.839, 4.373, 14.129], [1.862, 1.689, 15.167], [2.168, 0.381, 9.26], [7.698, 5.417, 9.238], [8.836, 3.664, 17.74], [0.62, 6.958, 10.815], [0.349, 6.735, 16.646], [0.551, 1.716, 16.154], [1.054, 8.577, 13.195], [2.128, 0.818, 23.071], [2.263, 10.164, 19.378], [5.599, 3.474, 17.809], [3.877, 7.217, 23.502], [3.877, 10.024, 23.443], [7.376, 10.026, 23.451], [7.379, 1.967, 23.501], [3.877, 4.774, 23.448], [7.218, 0.87, 19.322], [7.403, 3.594, 19.822], [4.377, 6.108, 18.698], [9.117, 4.821, 21.495], [3.182, 9.766, 17.386], [9.126, 7.542, 21.687], [9.126, 0.82, 23.073], [5.626, 10.069, 21.489], [5.746, 8.688, 17.903], [4.87, 8.1, 13.257], [5.592, 10.129, 19.347], [0.395, 9.381, 19.735], [2.128, 6.069, 23.075], [6.856, 7.968, 14.916], [8.681, 9.392, 17.529], [9.116, 10.07, 21.489], [9.606, 1.248, 18.246], [7.375, 4.777, 23.456], [5.626, 4.821, 21.494], [5.628, 0.819, 23.075], [7.75, 1.508, 16.193], [5.717, 4.829, 19.4], [4.306, 7.314, 15.704], [3.877, 1.965, 23.501], [0.378, 3.405, 21.975], [0.484, 2.945, 17.919], [3.744, 2.394, 18.344], [2.125, 4.816, 21.493], [1.811, 1.457, 18.67], [3.879, 8.654, 21.972], [2.128, 2.29, 21.683], [5.627, 7.542, 21.69], [2.125, 10.065, 21.488], [3.868, 7.728, 17.716], [9.132, 4.997, 19.24], [0.375, 10.024, 23.441], [0.378, 7.217, 23.501], [7.288, 6.124, 19.465], [5.213, 0.896, 17.524], [0.378, 8.654, 21.971], [3.987, 0.846, 19.73], [7.377, 3.41, 21.978], [9.046, 10.21, 19.394], [7.379, 7.218, 23.503], [3.878, 3.406, 21.975], [0.215, 3.65, 19.852], [7.334, 2.368, 17.959], [0.379, 1.965, 23.5], [9.126, 6.071, 23.078], [5.63, 2.292, 21.689], [9.454, 6.901, 18.4], [7.576, 7.628, 18.127], [5.628, 6.07, 23.079], [9.127, 2.294, 21.687], [0.376, 4.775, 23.446], [7.436, 8.874, 19.851], [9.302, 0.401, 16.27], [3.82, 8.768, 19.758], [2.127, 7.539, 21.685], [4.913, 9.86, 15.308], [7.377, 8.659, 21.975], [6.786, 6.228, 16.842], [2.219, 5.296, 19.216], [6.954, 5.406, 14.325], [3.977, 3.661, 19.87], [1.996, 3.095, 14.325], [10.203, 9.036, 11.534], [8.191, 3.716, 13.027], [4.818, 5.063, 15.013], [4.206, 5.399, 12.916], [3.935, 2.515, 11.535], [2.67, 7.148, 13.449], [10.325, 2.189, 10.237], [7.036, 7.18, 12.439], [0.333, 5.015, 17.804], [2.418, 3.628, 17.567]]}, "structure_after_r2SCAN": {"cell_angstrom": [10.5, 10.5, 29.0], "elements": "O Si O O O O O O O O O O O Si Si Si O O Si Si O O O O Si Si O Si Si O Si O Si O O O O Si O Si Si O O O Si O O O O O Si O O O O O O O Si O Si O Si O O Si Si Si Si O O O Hf O O Hf Hf O O O O O O O O O O O O Hf O O O Hf O Hf O O O O O O Hf O Hf O O Hf Hf Hf O O Hf O O O Hf Hf O O O O Hf O Hf Hf O Hf O Hf O Hf O O Hf Hf O O O Hf O O O Hf O Ca O O O Na Ca Ca O Ca Ca Na Ca O O", "tags": "011001110001000011001101111100011001001110000010100101100001111000110011111211222221112122211112112122211122112122221122112121221122211222111212111111111111111", "positions_angstrom": [[9.02, 7.674, 6.378], [4.883, 0.68, 16.034], [3.216, 7.127, 11.053], [6.569, 7.898, 8.988], [5.704, 0.952, 8.03], [4.043, 1.997, 15.486], [2.58, 7.777, 17.424], [2.335, 1.487, 10.338], [7.184, 9.766, 6.44], [5.627, 4.313, 5.812], [6.888, 3.154, 7.696], [1.18, 5.085, 12.386], [9.786, 10.264, 6.338], [10.114, 6.482, 6.716], [3.222, 9.884, 6.658], [6.782, 3.162, 6.068], [10.318, 10.883, 13.971], [2.403, 0.765, 13.883], [4.653, 4.762, 7.078], [9.652, 3.538, 6.352], [5.682, 6.131, 10.723], [9.136, 5.822, 12.352], [3.261, 10.345, 8.21], [5.906, 2.47, 10.075], [7.759, 6.657, 15.369], [1.979, 7.689, 10.104], [1.804, 9.314, 10.002], [1.225, 10.037, 13.972], [9.175, 4.836, 8.974], [6.327, 1.685, 5.578], [5.993, 0.391, 6.506], [7.096, 10.528, 10.198], [5.707, 8.681, 14.443], [0.166, 2.249, 6.211], [3.303, 5.57, 6.653], [10.5, 4.044, 14.554], [5.41, 5.811, 8.043], [2.508, 6.942, 7.07], [5.817, 1.371, 12.311], [4.161, 5.738, 11.337], [7.616, 9.039, 9.7], [2.224, 7.022, 8.663], [3.272, 8.268, 6.578], [9.987, 6.098, 8.308], [8.67, 9.215, 6.868], [1.891, 0.118, 6.037], [8.245, 8.326, 10.971], [4.352, 3.371, 7.914], [8.265, 2.181, 11.462], [10.084, 5.055, 5.906], [0.534, 0.724, 6.74], [10.056, 4.544, 10.317], [1.067, 7.062, 6.358], [1.744, 6.153, 14.764], [1.215, 9.24, 15.417], [8.748, 9.251, 8.49], [8.274, 3.358, 5.496], [9.363, 3.619, 7.936], [5.638, 2.512, 8.503], [3.639, 4.41, 10.726], [6.871, 1.429, 11.116], [9.265, 7.13, 15.794], [10.46, 5.697, 11.472], [4.597, 10.316, 5.938], [0.81, 0.624, 8.37], [6.348, 6.304, 9.243], [1.294, 4.754, 13.981], [2.533, 2.1, 14.785], [2.168, 0.381, 9.26], [7.698, 5.417, 9.238], [9.502, 4.297, 17.314], [0.606, 7.04, 10.769], [0.892, 7.352, 16.351], [1.317, 2.026, 15.854], [1.462, 9.028, 12.801], [2.825, 1.448, 22.607], [2.932, 10.84, 18.934], [6.25, 4.037, 17.327], [4.574, 7.847, 23.039], [4.574, 10.654, 22.98], [8.073, 10.656, 22.988], [8.076, 2.597, 23.038], [4.575, 5.404, 22.985], [7.891, 1.486, 18.859], [8.066, 4.221, 19.348], [4.913, 6.768, 18.536], [9.815, 5.451, 21.031], [3.814, 10.353, 16.978], [9.824, 8.172, 21.224], [9.824, 1.45, 22.61], [6.323, 10.699, 21.026], [6.419, 9.225, 17.51], [5.279, 8.457, 12.955], [6.289, 10.722, 18.893], [1.08, 10.04, 19.266], [2.825, 6.699, 22.612], [7.229, 8.074, 14.642], [9.333, 9.985, 17.08], [9.814, 10.7, 21.026], [10.213, 1.893, 17.778], [8.073, 5.407, 22.993], [6.324, 5.451, 21.031], [6.326, 1.449, 22.611], [8.436, 2.161, 15.678], [6.43, 5.527, 18.837], [4.714, 7.751, 15.425], [4.575, 2.595, 23.038], [1.076, 4.035, 21.512], [1.133, 3.548, 17.413], [4.452, 2.993, 17.912], [2.822, 5.446, 21.029], [2.483, 2.152, 18.283], [4.577, 9.285, 21.509], [2.826, 2.92, 21.22], [6.325, 8.172, 21.226], [2.822, 10.695, 21.024], [4.491, 8.307, 17.417], [9.825, 5.592, 18.857], [1.073, 10.654, 22.977], [1.076, 7.847, 23.038], [8.034, 6.769, 19.147], [5.902, 1.431, 17.066], [1.075, 9.284, 21.508], [4.684, 1.466, 19.278], [8.075, 4.04, 21.515], [9.72, 10.828, 18.936], [8.076, 7.848, 23.04], [4.576, 4.036, 21.511], [0.913, 4.222, 19.381], [8.029, 2.98, 17.502], [1.077, 2.596, 23.037], [9.824, 6.701, 22.615], [6.327, 2.922, 21.226], [10.206, 7.548, 18.15], [8.279, 8.176, 17.701], [6.326, 6.7, 22.616], [9.825, 2.924, 21.224], [1.074, 5.405, 22.983], [8.144, 9.495, 19.385], [9.95, 0.967, 15.819], [4.482, 9.421, 19.326], [2.825, 8.169, 21.222], [5.578, 10.224, 14.974], [8.074, 9.289, 21.512], [7.043, 6.634, 16.856], [2.859, 5.85, 18.797], [7.222, 5.429, 14.486], [4.687, 4.275, 19.39], [2.56, 3.572, 14.066], [10.236, 9.145, 11.391], [8.589, 3.688, 13.365], [4.786, 5.202, 15.029], [4.377, 5.745, 12.956], [3.972, 2.398, 11.52], [3.128, 7.68, 13.306], [10.306, 2.191, 10.217], [7.158, 7.046, 12.338], [1.006, 5.611, 17.4], [3.161, 4.226, 16.976]]}, "run_times": ["melt and quench of 2 cells with the learned potential PET-MAD, 64 runs (159 atoms): 2,047 to 5,089 s each on 4 vCPUs (AMD EPYC, Intel Xeon).", "r²SCAN relaxation, 128 runs (159 atoms): 94 to 1,174 s each on 16 vCPUs (AMD EPYC, Intel Xeon).", "HSE06 single point, 4 runs (159 atoms): 416 to 817 s each on 16 vCPUs (AMD EPYC, Intel Xeon)."]}